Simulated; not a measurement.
{"formula": "TlSrMnCl5", "space_group": "C2/c", "property": "magnetic ordering temperature, exchange couplings and magnons", "method": {"name": "r²SCAN+U+rVV10 (U = 1.7 eV on Mn) fit to collinear orders' energies, with a classical Monte Carlo", "program": "The DFT code and UppASD 6.0.2", "known_error": "On oxides and fluorides with a U it was mostly too low, and came within a quarter of the measured ordering temperature for 7 of 9 in our first test but only 1 of 11 in a second, where it gave 0.1 to 2 times the measured one, and it was far too high for a ferromagnetic iodide."}, "notes": ["These values belong to the calculated collinear order, which may well not be the real one, and another order would have others.", "The couplings are from the energies of collinear orders, with the relaxed crystal held. 15 runs were made, in cells of up to 32 atoms. The k-meshes have 12 to 27 points.", "The model leaves out anisotropy, which can hold a collinear order against a small gain.", "The Curie–Weiss temperature is much rougher than an ordering temperature, and can have the wrong sign where couplings compete.", "A coupling's neighbours are the number of such pairs that an atom of its first site has, on average.", "With the same couplings, quantum spins S would have mean-field and Curie–Weiss temperatures (S + 1)/S times as large as these classical ones.", "With a U the couplings and magnons may still be too strong. Classical spins order too low, which can hide that in the temperature.", "The values leave out spin–orbit coupling.", "The remaining notes are on the crystal's structure and ground state.", "In our tests on five chlorides and bromides, the gap in r²SCAN with a U was up to 1.5 eV too narrow.", "With spin–orbit coupling a gap in r²SCAN+U+rVV10 is usually too narrow, so it needn't be nearer the real one than the gap without.", "r²SCAN+U+rVV10 can choose the wrong magnetic order, or give one to a crystal that really has none."], "caution": "Some of these results are doubtful; see the notes after them.", "structure": {"cell": {"a": 8.912, "b": 12.336, "c": 9.767, "beta": 111.52}, "sites": [["Tl", "4e", 0, 0.3513, 0.25], ["Sr", "4a", 0, 0, 0], ["Mn", "4e", 0, 0.6799, 0.25], ["Cl", "4e", 0, 0.1075, 0.25], ["Cl", "8f", 0.1306, 0.2076, 0.631], ["Cl", "8f", 0.1705, 0.4289, 0.9474]], "relaxed_in": "r²SCAN+U+rVV10 (U = 1.7 eV on Mn)", "starting_structure": "a calculated one from the Alexandria database"}, "values": {"neel_temperature_K": null, "mean_field_temperature_K": null, "curie_weiss_temperature_K": -1.1, "model_keeps_the_order": false, "magnon_bandwidth_meV": null, "mean_spins_with_what_they_induce_μB": {"Mn": 5.0}, "chief_couplings": [{"pair": "Mn–Mn", "distance_Å": 5.54, "neighbours": 2, "spins": "opposed", "J_meV": -0.02}, {"pair": "Mn–Mn", "distance_Å": 6.6, "neighbours": 2, "spins": "opposed", "J_meV": -0.01}, {"pair": "Mn–Mn", "distance_Å": 7.61, "neighbours": 4, "spins": "parallel", "J_meV": -0.01}, {"pair": "Mn–Mn", "distance_Å": 7.92, "neighbours": 2, "spins": "opposed", "J_meV": -0.02}, {"pair": "Mn–Mn", "distance_Å": 8.91, "neighbours": 2, "spins": "parallel", "J_meV": -0.04}, {"pair": "Mn–Mn", "distance_Å": 9.28, "neighbours": 2, "spins": "opposed", "J_meV": -0.03}]}, "ground_state": {"method": "r²SCAN+U+rVV10", "program": "dft", "energy_above_hull_meV_per_atom": 99, "magnetic_order": "antiferromagnetic", "kind_of_order_is_decided_in_this_method": false}, "notes_on_the_results": {"notes": ["They are fitted to E = −Σ J e·e over pairs of unit vectors, so a positive J favours parallel spins. There are 6 couplings, out to 9.3 Å, which take in those of longer bonds. The fit misses the energies by 0.00 meV per spin, where those energies span 0.21 meV per spin. One of the orders lies 0.06 meV per spin below the calculated order.", "All of one atom's couplings add up to: Mn +0.02 meV. In such a sum each counts as positive where it favours this order. In the model, parallel spins lie 0.15 meV per spin above this order, with the structure held.", "Cooled in UppASD, the model ends in a spiral or canted state, 0.08 meV per spin below this order. That gain is 88.5% of the cooled state's energy. In that state the Mn–Mn pairs at 7.61 Å that are parallel in this order have a mean cosine of +0.06, and the Mn–Mn pairs at 8.91 Å that are parallel in this order have a mean cosine of −0.99.", "In a classical Monte Carlo (UppASD) the cooled state orders at 0.43 K, against 0.66 K in mean field. Since that state isn't the collinear order that was calculated, neither of its temperatures is given as a value. The order's stiffness depends on distant couplings, which stand in for all longer ones, so the Monte Carlo's figure is rough.", "The remaining notes are on the crystal's structure and ground state.", "The magnetic order is undecided, since the lowest states are too close to rank with confidence.", "The gap depends on the order: in r²SCAN+U+rVV10 and on the same k-points, another state, with a net moment of 5.0 μB per formula unit, has a gap that is 0.05 eV narrower."]}, "run_times": {"this_property": ["r²SCAN+U+rVV10 single point, 15 runs (spin-polarised): from 14 s (16 atoms, 3×3×3 k-mesh) to 32 s (32 atoms, 12 k-points) on 16 vCPUs (Intel Xeon), summing to 5.2 min.", "UppASD, classical Heisenberg Monte Carlo temperature scan with the model's ground state (2 spins and 14 couplings per cell, supercells of some thousands of spins): 45 s on 16 vCPUs (AMD EPYC).", "Together these used 95 vCPU-minutes."]}}